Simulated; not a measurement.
{"formula": "RbSnI2Br", "space_group": "P2_1/m", "property": "orbital make-up of the electronic states", "method": {"name": "r²SCAN+rVV10, with Löwdin's projections of the states", "program": "our DFT code", "known_error": "In our tests on 61 crystals, our DFT code and VASP agreed within 0.05 eV on a centre and 1 point on a share nine times in ten, but another choice of orbitals often changes a share by 10 to 60% of itself, and typically moves a centre by 0.1 eV, or by 0.3 for an early metal's d and 0.7 for a metal's p."}, "notes": ["Our DFT code projects the states on free atoms' orbitals, made orthogonal by Löwdin's method, and our own script averages over energy, so counts and shares are approximate.", "A shell's centre is the mean energy of the middle 80% of its filled states, over all its element's atoms, and its marks are the means around their 10% and 90% points. Its count includes its share of the bonds, so a formally empty shell has one too.", "Energies are from the valence-band top, and states are counted down to −17 eV. A shell may have gaps between its marks, so its centre is a mean and needn't be a level. Weight in a distant band can pull a mark far out, and the centre too.", "The shares of the highest filled and the lowest empty state are means over any states that are degenerate with them. Those within 0.3 eV can differ, since a flatter band nearby can outweigh that state.", "The rest of the states lies in shells that aren't named, such as most elements' outer s, or in no orbital, as between the atoms. Most metals' empty p shells aren't projected on, so their neighbours' counts and shares take in part of that weight.", "These states are calculated without spin–orbit coupling, which would split Br 4p, I 5p, Rb 4p and Sn 5p.", "The remaining notes are on the crystal's structure and ground state.", "The gap of a halide in r²SCAN+rVV10 is typically 25 to 35% too narrow, by our tests."], "caution": "The crystal's structure or ground state is in some doubt; see the notes after the results.", "values": {"filled_shells": {"Rb 4p": {"electrons_per_atom": 6.0, "centre_eV": -10.36, "lower_mark_eV": -10.4, "upper_mark_eV": -10.3}, "Sn 5s": {"electrons_per_atom": 1.9, "centre_eV": -5.25, "lower_mark_eV": -7.9, "upper_mark_eV": -0.4}, "Sn 5p": {"electrons_per_atom": 1.7, "centre_eV": null, "lower_mark_eV": null, "upper_mark_eV": -1.1}, "I 5p": {"electrons_per_atom": 5.4, "centre_eV": -1.73, "lower_mark_eV": -3.2, "upper_mark_eV": -0.7}, "Br 4p": {"electrons_per_atom": 5.5, "centre_eV": -2.05, "lower_mark_eV": -3.8, "upper_mark_eV": -1.1}}, "shares_within_0.3_eV_of_the_valence_band_top_percent": {"I 5p": 62, "Sn 5s": 21, "Sn 5p": 8, "Br 4p": 8, "the rest": 2}, "shares_within_0.3_eV_of_the_conduction_band_bottom_percent": {"Sn 5p": 68, "Br 4p": 9, "I 5p": 6, "Sn 5s": 3, "the rest": 14}, "shares_of_the_highest_filled_state_percent": {"I 5p": 57, "Sn 5s": 22, "Sn 5p": 10, "Br 4p": 9, "the rest": 2}, "shares_of_the_lowest_empty_state_percent": {"Sn 5p": 65, "Br 4p": 9, "Sn 5s": 4, "I 5p": 4, "the rest": 18}}, "structure": {"cell": {"a": 6.182, "b": 8.569, "c": 8.426, "beta": 107.37}, "sites": [["Rb", "2e", 0.1837, 0.25, 0.3251], ["Sn", "2e", 0.4669, 0.25, 0.9456], ["I", "4f", 0.3239, 0.5057, 0.6975], ["Br", "2e", 0.8816, 0.25, 0.9119]], "relaxed_in": "r²SCAN+rVV10", "starting_structure": "a calculated one, made by putting other elements into a structure from the Materials Project or the Crystallography Open Database and relaxing it with the learned potential PET-OMat"}, "ground_state": {"method": "r²SCAN+rVV10", "program": "our DFT code", "energy_above_hull_meV_per_atom": 47, "magnetic_order": "none"}, "notes_on_the_results": {"notes": ["Part of Sn 5p lies far down, among the s bands, which pull its lower mark down to −11.7 eV, and can pull its centre too, which comes out at −3.43 eV, so neither is given as a value.", "The highest energy at which Rb 4p holds most of the states is −10.27 eV, and the next band begins 3.60 eV above that.", "The remaining notes are on the crystal's structure and ground state.", "The crystal's relaxation moved far from the starting structure."]}, "run_times": {"this_property": ["Our DFT code, r²SCAN+rVV10 single point with density of states (10 atoms, 45 k-points, 490-point k-mesh for the density of states): 66 s on 16 vCPUs (Intel Xeon)."]}}